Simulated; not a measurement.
{"formula": "CsAgCo2Cl6", "space_group": "C2/c", "property": "magnetic ordering temperature, exchange couplings and magnons", "method": {"name": "r²SCAN+U+rVV10 (U = 2.3 eV on Co) fit to collinear orders' energies, with a classical Monte Carlo", "program": "The DFT code and UppASD 6.0.2", "known_error": "On oxides and fluorides with a U it was mostly too low, and came within a quarter of the measured ordering temperature for 7 of 9 in our first test but only 1 of 11 in a second, where it gave 0.1 to 2 times the measured one, and it was far too high for a ferromagnetic iodide."}, "notes": ["These values belong to the calculated collinear order, which may well not be the real one, and another order would have others.", "The couplings are from the energies of collinear orders, with the relaxed crystal held. 22 runs were made, in cells of up to 40 atoms. The k-meshes have 12 to 24 points.", "The model leaves out anisotropy, which can hold a collinear order against a small gain.", "The Curie–Weiss temperature is much rougher than an ordering temperature, and can have the wrong sign where couplings compete.", "A coupling's neighbours are the number of such pairs that an atom of its first site has, on average.", "With the same couplings, quantum spins S would have mean-field and Curie–Weiss temperatures (S + 1)/S times as large as these classical ones.", "With a U the couplings and magnons may still be too strong. Classical spins order too low, which can hide that in the temperature.", "The remaining notes are on the crystal's structure and ground state.", "In our tests on five chlorides and bromides, the gap in r²SCAN with a U was up to 1.5 eV too narrow.", "r²SCAN+U+rVV10 can choose the wrong magnetic order, or give one to a crystal that really has none."], "caution": "Some of these results are doubtful; see the notes after them.", "values": {"neel_temperature_K": null, "mean_field_temperature_K": null, "curie_weiss_temperature_K": -62, "model_keeps_the_order": false, "magnon_bandwidth_meV": null, "mean_spins_with_what_they_induce_μB": {"Co": 3.0}, "chief_couplings": [{"pair": "Co–Co", "distance_Å": 4.14, "neighbours": 2, "spins": "opposed", "J_meV": -7.34}, {"pair": "Co–Co", "distance_Å": 4.87, "neighbours": 1, "spins": "opposed", "J_meV": -0.03}, {"pair": "Co–Co", "distance_Å": 5.56, "neighbours": 1, "spins": "parallel", "J_meV": -0.21}, {"pair": "Co–Co", "distance_Å": 6.19, "neighbours": 2, "spins": "parallel", "J_meV": 0.06}, {"pair": "Co–Co", "distance_Å": 7.05, "neighbours": 2, "spins": "parallel", "J_meV": -0.16}, {"pair": "Co–Co", "distance_Å": 7.6, "neighbours": 1, "spins": "opposed", "J_meV": -0.56}, {"pair": "Co–Co", "distance_Å": 7.63, "neighbours": 2, "spins": "opposed", "J_meV": -0.09}, {"pair": "Co–Co", "distance_Å": 7.69, "neighbours": 1, "spins": "parallel", "J_meV": -0.12}, {"pair": "Co–Co", "distance_Å": 8.07, "neighbours": 1, "spins": "parallel", "J_meV": -0.03}]}, "structure": {"cell": {"a": 13.207, "b": 12.16, "c": 7.046, "beta": 106.33}, "sites": [["Cs", "4e", 0, 0.2029, 0.25], ["Ag", "4e", 0, 0.6097, 0.25], ["Co", "8f", 0.215, 0.0893, 0.7858], ["Cl", "8f", 0.1102, 0.4343, 0.1292], ["Cl", "8f", 0.1354, 0.0233, 0.0168], ["Cl", "8f", 0.1649, 0.2649, 0.7141]], "relaxed_in": "r²SCAN+U+rVV10 (U = 2.3 eV on Co)", "starting_structure": "a calculated one from the Alexandria database"}, "ground_state": {"method": "r²SCAN+U+rVV10", "program": "dft", "energy_above_hull_meV_per_atom": 60, "magnetic_order": "antiferromagnetic"}, "notes_on_the_results": {"notes": ["They are fitted to E = −Σ J e·e over pairs of unit vectors, so a positive J favours parallel spins. There are 12 couplings, out to 8.1 Å, which take in those of longer bonds. Of the couplings, 3 are too small to tell from none, and taken as none. The fit misses the energies by 0.01 meV per spin, where those energies span 16 meV per spin.", "All of one atom's couplings add up to: Co +14.9 meV. In such a sum each counts as positive where it favours this order. In the model, parallel spins lie 15 meV per spin above this order, with the structure held.", "Cooled in UppASD, the model ends in a spiral or canted state, 0.11 meV per spin below this order. That gain is 1.5% of the cooled state's energy. In that state the Co–Co pairs at 5.56 Å that are parallel in this order have a mean cosine of −0.82, and the Co–Co pairs at 7.63 Å that are opposed in this order have a mean cosine of −0.31.", "In a classical Monte Carlo (UppASD) the cooled state orders at 13 K, against 58 K in mean field. Since that state isn't the collinear order that was calculated, neither of its temperatures is given as a value. In one direction its order has next to no stiffness, since its layers or chains are hardly coupled or since couplings cancel, and a lone layer or chain of such spins never quite orders. So the Monte Carlo's figure is only an estimate: the temperature at which the order spreads across the finite sample that was simulated, or across one of its layers. Whether and where the real crystal orders would depend on its anisotropy and on quantum fluctuations, which are left out."]}, "run_times": {"this_property": ["r²SCAN+U+rVV10 single point, 22 runs (spin-polarised): from 16 s (20 atoms, 24 k-points) to 62 s (40 atoms, 12 k-points) on 16 vCPUs (Intel Xeon), summing to 13 min.", "UppASD, classical Heisenberg Monte Carlo temperature scan with the model's ground state (4 spins and 26 couplings per cell, supercells of some thousands of spins): 20 s on 16 vCPUs (AMD EPYC).", "Together these used 3.7 vCPU-hours."]}}